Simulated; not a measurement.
{"material": "P6₃/mmc TiSe(10-10) on P-6m2 MoP(10-10)", "family": "joints between two conductors", "design": {"substrate": "MoP", "film": "TiSe", "fit": 1}, "method": "One abrupt interface between two stoichiometric slabs in vacuum, at 0 K, with the film strained to the substrate. Indices are on the axes of each space group's standard setting. Each crystal was relaxed beforehand in r²SCAN+rVV10 in VASP. The learned potential PET-MAD ranked its faces and endings, and with D3 chose the arrangement, and but for magnetic metals and some other magnets set the film's thinning and inner displacements and each slab's far face, which DFT holds as they are. r²SCAN+rVV10 in our DFT code (PAW, 480 eV, dipole correction) relaxed up to 6 Å on each side of the interface, and the same atoms of each slab alone, for up to three pairs of endings. The values are those of the pair with the highest work of separation less the cost of its two cuts, which is the potential's less what the bare slabs gain in DFT.", "check_against_measurements": {"summary": "The works were compared with published values for 30 pairs. The 6 pairs of solid elements, whose values rest on estimated surface energies, were 0.27 J/m² off (root mean square), but the 24 of a metal on a carbide, nitride or boride, mostly measured as liquid drops and then raised by 28% (the median by which the solid metals' calculated surface energies exceed their liquids' measured surface tensions), were 1.3 J/m² too high on average, and their differences hardly beat predicting none (1.15 against 1.26 J/m²). The work functions of 41 faces, nearly all of elements, were 0.31 eV off, and 0.11 eV too low on average. Works between other compounds, and the distance, are unchecked. About a fifth of the library was added after this comparison: most of its magnets, ordered alloys and semimetals, every crystal of over 24 atoms, and those with Pr, Nd or a noble gas.", "properties": {"work of separation": {"bar": "missed, with an error in a change of 1.18 J/m², against a bar of 0.45 and 1.44 for predicting no change", "least_change_taken_as_resolved": "1.45 J/m²"}, "contact potential": {"bar": "missed, with an error in a change of 0.41 eV, against a bar of 0.30 and 0.82 for predicting no change", "least_change_taken_as_resolved": "0.45 eV"}}}, "warnings": ["Nothing tests how far the two crystals would react in time, or whether this interface could be grown. Other faces, endings or oxygen contents can give very different values."], "caution": "Some of these results are doubtful; see the notes after them.", "substrate": {"formula": "MoP", "space_group": "P-6m2", "lattice_lengths_A": [3.229, 3.229, 3.18], "face": "(10-10)", "cells_in_the_ending": 1, "outer_planes_before_relaxing": "P, Mo at 0.9 Å, P at 2.8 Å", "on_the_relaxed_bare_face": "each element's outermost atom lies at a depth of 0.0 Å for P and 1.0 Å for Mo", "bare_work_function_eV": 5.4}, "film": {"formula": "TiSe", "space_group": "P6_3/mmc", "lattice_lengths_A": [3.415, 3.415, 6.753], "face": "(10-10)", "cells_in_the_ending": 1, "outer_planes_before_relaxing": "Se, Ti₂ at 1.0 Å, Se at 2.0 Å, Se at 3.0 Å", "on_the_relaxed_bare_face": "each element's outermost atom lies at a depth of 0.0 Å for Se and 1.3 Å for Ti", "note": "The lattice lengths are the unstrained crystal's, and the bare levels the strained film's.", "bare_work_function_eV": 3.94}, "fit": "4 cells of TiSe(10-10) on 9 of MoP(10-10), with [2-423] along [0001], in 92.4 Å² and 154 atoms; the film is strained by +1.1% and −0.9% in the plane and −0.1% along its normal", "values": {"work_of_separation_J_per_m2": 1.18, "shortest_distance_across_A": 2.3, "contact_potential_eV": -1.47}, "standard_errors": {}, "definitions": {"work_of_separation_J_per_m2": "The energy to part the interface into two relaxed slabs, with the film still strained.", "shortest_distance_across_A": "The shortest distance between an atom of the substrate and one of the film.", "contact_potential_eV": "The film's work function less the substrate's, on the bare faces that join."}, "search": ["the learned potential PET-MAD, with D3's dispersion, relaxed 32 placings, and has a work of separation of 1.49 J/m² for this one", "MoP ends, before relaxing and in one cell of its face, in P, Mo at 0.9 Å, P at 2.8 Å", "TiSe ends, before relaxing and in one cell of its face, in Se, Ti₂ at 1.0 Å, Se at 2.0 Å, Se at 3.0 Å"], "other_endings": [], "bonding": "shortest distance across 2.30 Å (Se–P, the film's atom first); contacts within 1.17 times their covalent radii and 0.7 Å of both atoms' shortest: Se–P 2.2 per nm² at 2.30 Å, Ti–P 14.1 per nm² at 2.40–2.99 Å, Se–Mo 2.2 per nm² at 2.71–2.72 Å, Ti–Mo 3.2 per nm² at 2.73–2.85 Å", "structure": {"cell_A": [[9.54, 0.0, 0.0], [0.0, 9.688, 0.0], [0.0, 0.0, 38.4]], "symbols": "Mo P Mo P Mo P Mo P Mo P Mo P Mo P Mo P Mo P Mo P Mo P Mo P Mo P Mo P Mo P Mo P Mo P Mo P Mo P Mo P Mo P Mo P Mo P Mo P Mo P Mo P Mo P Mo P Mo P Mo P Mo P Mo P Mo P Mo P Mo P Mo P Mo P Mo P Mo P Mo P Mo P Mo P Mo P Mo P Mo P Se Ti Ti Se Se Ti Ti Se Se Ti Ti Se Se Ti Ti Se Se Ti Ti Se Se Ti Ti Se Se Ti Ti Se Se Ti Ti Se Se Ti Ti Se Se Ti Ti Se Se Ti Ti Se Se Ti Ti Se Se Ti Ti Se Se Ti Ti Se Se Ti Ti Se Se Ti Ti Se", "substrate_atoms": 90, "positions_from_the_learned_potential_A": [[9.54, 3.23, 6.97], [1.59, 1.61, 7.67], [9.54, 1.61, 9.58], [1.59, 0.0, 10.5], [0.0, 3.23, 12.37], [1.59, 1.61, 13.3], [9.53, 1.62, 15.18], [1.57, 0.0, 16.06], [9.53, 0.01, 17.93], [1.63, 1.54, 18.79], [9.54, 6.46, 6.97], [1.59, 4.84, 7.67], [9.54, 4.84, 9.58], [1.59, 3.23, 10.5], [0.0, 6.46, 12.37], [1.59, 4.84, 13.3], [9.53, 4.82, 15.16], [1.58, 3.22, 16.08], [0.01, 3.27, 17.96], [1.67, 4.91, 18.66], [9.54, 9.69, 6.97], [1.59, 8.07, 7.67], [9.54, 8.07, 9.58], [1.59, 6.46, 10.5], [0.0, 9.69, 12.37], [1.59, 8.07, 13.3], [9.53, 8.08, 15.14], [1.56, 6.47, 16.0], [0.0, 6.44, 17.84], [1.58, 8.06, 19.03], [3.18, 3.23, 6.97], [4.77, 1.61, 7.67], [3.18, 1.61, 9.58], [4.77, 0.0, 10.5], [3.18, 3.23, 12.37], [4.77, 1.61, 13.3], [3.19, 1.62, 15.16], [4.79, 0.02, 16.08], [3.18, 9.67, 17.84], [4.63, 1.71, 19.15], [3.18, 6.46, 6.97], [4.77, 4.84, 7.67], [3.18, 4.84, 9.58], [4.77, 3.23, 10.5], [3.18, 6.46, 12.37], [4.77, 4.84, 13.3], [3.18, 4.83, 15.13], [4.81, 3.23, 16.12], [3.18, 3.23, 17.87], [4.75, 4.88, 19.13], [3.18, 9.69, 6.97], [4.77, 8.07, 7.67], [3.18, 8.07, 9.58], [4.77, 6.46, 10.5], [3.18, 9.69, 12.37], [4.77, 8.07, 13.3], [3.18, 8.09, 15.14], [4.79, 6.44, 16.0], [3.19, 6.45, 17.71], [4.7, 8.0, 18.66], [6.36, 3.23, 6.97], [7.95, 1.61, 7.67], [6.36, 1.61, 9.58], [7.95, 0.0, 10.5], [6.36, 3.23, 12.37], [7.95, 1.61, 13.3], [6.37, 1.62, 15.18], [7.94, 0.01, 16.12], [6.34, 9.68, 17.96], [7.97, 1.6, 18.98], [6.36, 6.46, 6.97], [7.95, 4.84, 7.67], [6.36, 4.84, 9.58], [7.95, 3.23, 10.5], [6.36, 6.46, 12.37], [7.95, 4.84, 13.3], [6.37, 4.83, 15.16], [7.94, 3.23, 16.17], [6.35, 3.25, 18.1], [7.83, 4.99, 19.14], [6.36, 9.69, 6.97], [7.95, 8.07, 7.67], [6.36, 8.07, 9.58], [7.95, 6.46, 10.5], [6.36, 9.69, 12.37], [7.95, 8.07, 13.3], [6.37, 8.08, 15.16], [7.95, 6.45, 16.05], [6.36, 6.47, 17.86], [8.05, 8.02, 18.79], [7.79, 6.63, 31.43], [5.55, 6.49, 30.15], [7.66, 4.35, 30.15], [7.79, 1.79, 29.57], [6.59, 5.41, 28.25], [4.18, 5.44, 27.45], [6.62, 2.96, 27.45], [8.98, 2.99, 26.44], [7.76, 6.69, 25.44], [5.32, 6.5, 24.57], [7.91, 4.3, 24.49], [7.75, 1.82, 23.31], [6.61, 5.37, 22.56], [6.88, 7.04, 20.62], [8.99, 5.31, 21.68], [9.53, 3.02, 20.67], [5.41, 4.21, 31.43], [3.16, 4.07, 30.15], [5.27, 1.93, 30.15], [5.41, 9.05, 29.57], [4.21, 2.99, 28.25], [1.8, 3.02, 27.45], [4.24, 0.54, 27.45], [6.6, 0.57, 26.44], [5.49, 4.11, 25.46], [3.13, 4.29, 24.55], [5.32, 1.65, 24.48], [5.49, 8.99, 23.54], [4.29, 2.98, 22.53], [4.26, 5.37, 21.64], [6.21, 3.46, 20.8], [6.58, 9.66, 20.66], [3.02, 1.79, 31.43], [0.78, 1.65, 30.15], [2.89, 9.19, 30.15], [3.02, 6.63, 29.57], [1.82, 0.57, 28.25], [8.95, 0.6, 27.45], [1.85, 7.8, 27.45], [4.21, 7.84, 26.44], [2.95, 1.82, 25.43], [0.49, 1.64, 24.47], [3.1, 9.16, 24.38], [2.99, 6.66, 23.56], [1.83, 0.59, 22.31], [2.58, 2.69, 20.64], [4.33, 0.57, 21.65], [4.33, 7.79, 20.91], [0.64, 9.05, 31.43], [7.93, 8.91, 30.15], [0.5, 6.77, 30.15], [0.64, 4.21, 29.57], [8.98, 7.83, 28.25], [6.57, 7.87, 27.45], [9.01, 5.38, 27.45], [1.83, 5.41, 26.44], [0.7, 8.97, 25.41], [7.91, 9.19, 24.47], [0.53, 6.54, 24.37], [0.7, 4.12, 23.55], [8.93, 7.83, 22.31], [8.9, 0.66, 21.22], [1.86, 7.78, 21.56], [1.87, 5.29, 20.91]], "relaxed_positions_A": [[9.54, 3.23, 6.97], [1.59, 1.61, 7.67], [9.54, 1.61, 9.58], [1.59, 0.0, 10.5], [0.0, 3.23, 12.37], [1.59, 1.61, 13.3], [9.53, 1.62, 15.18], [1.58, -0.0, 16.09], [9.54, 0.01, 17.97], [1.63, 1.53, 18.88], [9.54, 6.46, 6.97], [1.59, 4.84, 7.67], [9.54, 4.84, 9.58], [1.59, 3.23, 10.5], [0.0, 6.46, 12.37], [1.59, 4.84, 13.3], [9.53, 4.82, 15.16], [1.58, 3.21, 16.1], [-0.0, 3.26, 18.01], [1.68, 4.87, 18.71], [9.54, 9.69, 6.97], [1.59, 8.07, 7.67], [9.54, 8.07, 9.58], [1.59, 6.46, 10.5], [0.0, 9.69, 12.37], [1.59, 8.07, 13.3], [9.53, 8.09, 15.15], [1.56, 6.47, 16.03], [0.0, 6.43, 17.89], [1.6, 8.05, 19.05], [3.18, 3.23, 6.97], [4.77, 1.61, 7.67], [3.18, 1.61, 9.58], [4.77, 0.0, 10.5], [3.18, 3.23, 12.37], [4.77, 1.61, 13.3], [3.19, 1.62, 15.16], [4.78, 0.02, 16.11], [3.18, 9.68, 17.91], [4.66, 1.71, 19.19], [3.18, 6.46, 6.97], [4.77, 4.84, 7.67], [3.18, 4.84, 9.58], [4.77, 3.23, 10.5], [3.18, 6.46, 12.37], [4.77, 4.84, 13.3], [3.19, 4.83, 15.14], [4.81, 3.23, 16.12], [3.19, 3.22, 17.9], [4.75, 4.9, 19.17], [3.18, 9.69, 6.97], [4.77, 8.07, 7.67], [3.18, 8.07, 9.58], [4.77, 6.46, 10.5], [3.18, 9.69, 12.37], [4.77, 8.07, 13.3], [3.18, 8.09, 15.14], [4.78, 6.44, 16.01], [3.2, 6.42, 17.78], [4.74, 7.99, 18.71], [6.36, 3.23, 6.97], [7.95, 1.61, 7.67], [6.36, 1.61, 9.58], [7.95, 0.0, 10.5], [6.36, 3.23, 12.37], [7.95, 1.61, 13.3], [6.37, 1.61, 15.18], [7.95, 0.01, 16.14], [6.35, 9.69, 18.0], [7.96, 1.61, 19.03], [6.36, 6.46, 6.97], [7.95, 4.84, 7.67], [6.36, 4.84, 9.58], [7.95, 3.23, 10.5], [6.36, 6.46, 12.37], [7.95, 4.84, 13.3], [6.37, 4.83, 15.15], [7.93, 3.23, 16.18], [6.34, 3.25, 18.1], [7.83, 4.96, 19.18], [6.36, 9.69, 6.97], [7.95, 8.07, 7.67], [6.36, 8.07, 9.58], [7.95, 6.46, 10.5], [6.36, 9.69, 12.37], [7.95, 8.07, 13.3], [6.37, 8.08, 15.17], [7.97, 6.45, 16.07], [6.37, 6.45, 17.88], [8.06, 8.03, 18.88], [7.79, 6.65, 31.54], [5.54, 6.51, 30.26], [7.65, 4.36, 30.26], [7.79, 1.8, 29.68], [6.59, 5.43, 28.36], [4.18, 5.46, 27.56], [6.62, 2.97, 27.56], [8.98, 3.0, 26.56], [7.73, 6.7, 25.52], [5.27, 6.46, 24.59], [7.93, 4.34, 24.54], [7.73, 1.84, 23.36], [6.6, 5.35, 22.6], [6.8, 7.0, 20.65], [8.96, 5.32, 21.71], [9.61, 3.04, 20.72], [5.4, 4.22, 31.54], [3.16, 4.08, 30.26], [5.26, 1.94, 30.26], [5.4, 9.07, 29.68], [4.2, 3.0, 28.36], [1.79, 3.03, 27.56], [4.23, 0.55, 27.56], [6.59, 0.58, 26.56], [5.49, 4.12, 25.55], [3.17, 4.35, 24.58], [5.28, 1.63, 24.52], [5.47, 8.99, 23.62], [4.28, 2.99, 22.6], [4.24, 5.39, 21.69], [6.15, 3.46, 20.82], [6.56, 9.6, 20.7], [3.02, 1.8, 31.54], [0.77, 1.66, 30.26], [2.88, 9.21, 30.26], [3.02, 6.65, 29.68], [1.82, 0.58, 28.36], [8.95, 0.61, 27.56], [1.85, 7.82, 27.56], [4.21, 7.85, 26.56], [2.95, 1.85, 25.52], [0.46, 1.64, 24.53], [3.1, 9.21, 24.44], [2.94, 6.71, 23.62], [1.8, 0.6, 22.39], [2.64, 2.79, 20.65], [4.31, 0.61, 21.69], [4.28, 7.82, 20.96], [0.63, 9.07, 31.54], [7.93, 8.93, 30.26], [0.5, 6.78, 30.26], [0.63, 4.22, 29.68], [8.97, 7.85, 28.36], [6.56, 7.88, 27.56], [9.0, 5.4, 27.56], [1.82, 5.43, 26.56], [0.69, 8.99, 25.5], [7.92, 9.24, 24.52], [0.48, 6.54, 24.43], [0.7, 4.14, 23.62], [8.91, 7.86, 22.38], [8.87, 0.69, 21.17], [1.8, 7.83, 21.57], [1.85, 5.34, 20.96]], "largest_force_eV_per_A": 0.048}, "notes_on_the_results": {"warnings": ["The joined cell has rearranged, moving an atom of Ti in TiSe by 1.3 Å, and another search could end elsewhere.", "The crystals have begun to react or mix, and the values include that. These atoms have lost at least half of their shortest bonds to their own crystal, and are bonded to the other: 1 Ti of TiSe (from Se to P).", "The calculated cell of TiSe differs in shape from its measured one by over 5%, so the fit and the strains may not be the real crystal's."]}, "run_times": ["structure search with the learned potential PET-MAD and D3 (154 atoms): 272 s on 16 vCPUs (AMD EPYC).", "r²SCAN+rVV10 relaxation of a slab in our DFT code, 3 runs (64 to 154 atoms): 38 to 670 s each on 16 vCPUs (AMD EPYC).", "r²SCAN+rVV10 single point of a slab in our DFT code, 3 runs (64 to 154 atoms): 29 to 311 s each on 16 vCPUs (AMD EPYC, Intel Xeon)."]}